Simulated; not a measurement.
{"formula": "Co3RhGa4", "space_group": "Pmmm", "property": "electric field gradients and quadrupole couplings", "method": {"name": "r²SCAN", "program": "dft", "known_error": "In our tests on 74 crystals, none a known magnet or with a U, 83 quadrupole couplings lay typically 10% from the measured ones, but small ones can be far off, and in four salts with nearly degenerate d orbitals Fe's Mössbauer splittings were mostly 1.6 to 3 times too large."}, "notes": ["The gradients are for atoms at rest. Vzz is the tensor's principal value of largest size. A coupling is the size of eQVzz/h, for the isotope's tabulated quadrupole moment Q (Stone, IAEA, INDC(NDS)-0833, 2021). A site's number counts its element's sites in the structure's order.", "The gradients are those of the magnetic state, whose order, uneven filling of the orbitals or slight distortion can give a site a gradient or an asymmetry that the structure's symmetry forbids. Where it makes a site's atoms differ, the largest is given. An NQR line leaves out the hyperfine field of that order, which would split it.", "The remaining notes are on the crystal's structure and ground state.", "r²SCAN puts the magnetic metals Cr, Fe and Co too low in energy beside many of their compounds, so one that has been made can seem unstable, most of all where that element is among its competing phases.", "r²SCAN can give a metal moments that are too large, or that the real one lacks, and can choose the wrong order."], "caution": "Some of these results are doubtful; see the notes after them.", "values": {"sites": {"Co1": {"Vzz_1e21_V_per_m2": -2.29, "asymmetry": 0.07, "isotope": "59Co", "quadrupole_coupling_size_MHz": 23.3, "highest_NQR_line_MHz": 4.99}, "Co2": {"Vzz_1e21_V_per_m2": -1.01, "asymmetry": 0.1, "isotope": "59Co", "quadrupole_coupling_size_MHz": 10.3, "highest_NQR_line_MHz": 2.2}, "Rh": {"Vzz_1e21_V_per_m2": 0.67, "asymmetry": 0.97}, "Ga1": {"Vzz_1e21_V_per_m2": 1.09, "asymmetry": 0.37, "Vzz_axis": "at 76° to its shortest bond (to Co)", "isotope": "69Ga", "quadrupole_coupling_size_MHz": 4.49, "highest_NQR_line_MHz": 2.3}, "Ga2": {"Vzz_1e21_V_per_m2": 2.04, "asymmetry": 0.96, "Vzz_axis": "along c", "isotope": "69Ga", "quadrupole_coupling_size_MHz": 8.42, "highest_NQR_line_MHz": 4.82}, "Ga3": {"Vzz_1e21_V_per_m2": 0.94, "asymmetry": 0.32, "Vzz_axis": "at 78° to its shortest bond (to Co)", "isotope": "69Ga", "quadrupole_coupling_size_MHz": 3.88, "highest_NQR_line_MHz": 1.97}}}, "structure": {"cell": {"a": 2.922, "b": 4.093, "c": 8.169}, "sites": [["Co", "1a", 0, 0, 0], ["Co", "2r", 0, 0.5, 0.2466], ["Rh", "1c", 0, 0, 0.5], ["Ga", "1f", 0.5, 0.5, 0], ["Ga", "1h", 0.5, 0.5, 0.5], ["Ga", "2s", 0.5, 0, 0.2398]], "relaxed_in": "r²SCAN", "starting_structure": "a calculated one from the Alexandria database"}, "ground_state": {"method": "r²SCAN", "program": "dft", "energy_above_hull_meV_per_atom": 15, "magnetic_order": "antiferromagnetic"}, "notes_on_the_results": {"notes": ["By Löwdin's projections, Ga1's p orbital along the axis of Vzz holds 0.79 electrons, and the two across it 0.82 each on average; Ga2's p orbital along the axis of Vzz holds 0.78 electrons, and the two across it 0.77 each on average; Ga3's p orbital along the axis of Vzz holds 0.79 electrons, and the two across it 0.80 each on average. These counts move charge from anions to cations, so they compare only between sites with like neighbours, and to about 0.03 electron. In our tests an imbalance of under 0.2 electron followed the gradient poorly.", "At Co1, Co2 and Rh, a coarser mesh of k-points may change the gradient by up to a quarter, or by 0.04 × 10²¹ V/m² where it is small.", "Where the asymmetry is near 1, Vzz's sign and axis say little.", "The remaining notes are on the crystal's structure and ground state.", "In its magnetic order, a distortion strains the crystal by up to 1.2% and shifts atoms by up to 0.02 Å, which is averaged out in the structure that is given."]}, "run_times": {"this_property": ["r²SCAN single point with electric field gradients, 2 runs (16 atoms, spin-polarised): 66 s (432 k-points) and 76 s (960 k-points) on 16 vCPUs (AMD EPYC).", "r²SCAN single point (16 atoms, 432 k-points, spin-polarised): 66 s on 16 vCPUs (AMD EPYC).", "Together these used 55 vCPU-minutes."]}}